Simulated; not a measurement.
{"formula": "EuYbSi4N7", "space_group": "P6_3mc", "property": "band gap", "method": {"name": "HSE06, without phonons or spin–orbit coupling", "program": "our DFT code", "known_error": "In our tests on three rock-salt chalcogenides of divalent europium, HSE06's gap was 1 to 1.5 eV narrower than the measured one, and we have no test on its other compounds."}, "notes": ["With divalent europium this gap depends on the code: VASP's is usually about 0.3 eV narrower than our DFT code's.", "HSE06's band edges were sought on its k-mesh, at points where the ground state's bands lie at or near their edges, and where its own levels pointed to a narrower gap. So a place that symmetry doesn't fix is usually taken from those bands, and is only rough.", "HSE06 with spin–orbit coupling isn't set up here for magnets.", "Spin–orbit coupling, which is left out, splits a partly filled f shell, and may change this gap markedly.", "Coordinates of k are in the reciprocal axes of the conventional cell.", "The remaining notes are on the crystal's structure and ground state.", "r²SCAN can make the volume of a compound of divalent Eu 5% too small. r²SCAN binds trivalent Yb too weakly, by about 0.6 eV for each Yb atom beyond its usual error, and divalent YbCl₂ by 0.4, in our tests against measurement. It also puts Yb's filled 4f levels too high, which narrows the gap of a compound of divalent Yb or closes it.", "r²SCAN can give a metal moments that are too large, or that the real one lacks, and can choose the wrong order."], "caution": "The crystal's structure or ground state is in some doubt; see the notes after the results.", "structure": {"cell": {"a": 5.978, "c": 9.774}, "sites": [["Eu", "2b", "1/3", "2/3", 0], ["Yb", "2b", "1/3", "2/3", 0.3654], ["Si", "2a", 0, 0, 0.44], ["Si", "6c", 0.1735, 0.8265, 0.6742], ["N", "2a", 0, 0, 0.2497], ["N", "6c", 0.1534, 0.8466, 0.5008], ["N", "6c", 0.4897, 0.5103, 0.7257]], "relaxed_in": "r²SCAN", "starting_structure": "a measured one from the Crystallography Open Database"}, "values": {"band_gap_eV": 2.32, "gap_type": "indirect, but nearly direct", "valence_top_at": "Γ", "conduction_bottom_at": "near k = (0.29, 0.29, 0)", "least_direct_gap_eV": 2.34, "least_direct_gap_at": "Γ", "band_gap_with_spin_orbit_eV": null}, "ground_state": {"method": "r²SCAN", "program": "our DFT code", "energy_above_hull_meV_per_atom": 0, "band_gap_eV": 0.0, "magnetic_order": "antiferromagnetic", "kind_of_order_is_decided_in_this_method": false}, "notes_on_the_results": {"notes": ["The structure was relaxed as a metal's, since r²SCAN leaves it no gap.", "The remaining notes are on the crystal's structure and ground state.", "The magnetic order is undecided, since the lowest states are too close to rank with confidence.", "Its orbitals stay ordered only under a strain of 1.5%, more than they cause, so that was kept, and its energy is a little above its minimum.", "A distortion to a lower symmetry shifts atoms by up to 0.01 Å, which is averaged out in the structure that is given.", "The ground state's Fermi level lies about 0.1 eV below a gap of about 1.8 eV, with 2 holes between them for every 26 atoms. r²SCAN puts europium's filled 4f states too high, which often closes a gap. In that functional the crystal's electrons nearly fill whole bands, so the real one may well be a semiconductor.", "A further run with spin–orbit coupling ended with markedly other moments than the ground state's, which may or may not be the coupling's doing."]}, "run_times": {"this_property": ["Our DFT code, HSE06 single point with band energies, with its SCF unconverged (26 atoms, 63 k-points, bands at 6 k-points, spin-polarised): 2.1 min on 16 vCPUs (AMD EPYC).", "Our DFT code, HSE06 single point with band energies (26 atoms, 63 k-points, bands at 6 k-points, spin-polarised): 39 min on 16 vCPUs (AMD EPYC).", "Together these used 11 vCPU-hours."]}}